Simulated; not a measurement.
{"series": "Ions by the loss of Cp from MCp2, in the gas", "what_changes": "the central atom, M", "about": "These values are gathered from the members' own records, and the series may have further members that aren't given here. A pair of members is compared in the methods that have both. The methods disagree on it if two put it in opposite orders, each by more than any stated margin, and it's otherwise too close to tell if one is within that margin. Signs are counted likewise. A percentage is null where the mean size is within the margin. Agreement between methods doesn't show that they're right.", "quantities": [{"quantity": "the threshold at 0 K of dissociative attachment, with the electron on what is lost, in eV", "methods_and_checks": ["A threshold is the least energy that an electron has to bring for the parts at rest, with no barrier or resonance calculated, and a negative one means that the step gives out energy. Single points in PySCF, in a triple-zeta basis with diffuse functions (quadruple zeta for CCSD(T)), on ωB97X-D3(BJ) structures, with a shared spin–orbit shift and, unless the value is vertical, zero-point energy. A member may never have been made. Each ion has the lowest form that any start reached. Other isomers weren't searched for, and may lie lower. Thresholds of attachment aren't checked against measurements."], "members": [{"member": "e⁻ + MgCp2 → MgCp + Cp⁻", "ωB97M-V": 1.74, "PBE0-D3(BJ)": 1.59, "r²SCAN-D4": 1.62, "B2GP-PLYP-D3(BJ)": 1.64, "CCSD(T)": 1.71}, {"member": "e⁻ + SrCp2 → SrCp + Cp⁻", "ωB97M-V": 2.12, "PBE0-D3(BJ)": 1.98, "r²SCAN-D4": 2.0, "B2GP-PLYP-D3(BJ)": 2.09, "CCSD(T)": 2.05}, {"member": "e⁻ + ScCp2 → ScCp + Cp⁻", "ωB97M-V": 2.78, "PBE0-D3(BJ)": 2.68, "r²SCAN-D4": 2.65, "B2GP-PLYP-D3(BJ)": 2.82}, {"member": "e⁻ + YCp2 → YCp + Cp⁻", "note": "The methods disagree on the spin of YCp: the triplet is lower in r²SCAN-D4, by up to 0.21 eV. The relaxed YCp is taken as the singlet in every method.", "ωB97M-V": 2.32, "PBE0-D3(BJ)": 2.55, "r²SCAN-D4": 2.77, "B2GP-PLYP-D3(BJ)": 2.42}, {"member": "e⁻ + LaCp2 → LaCp + Cp⁻", "note": "The methods disagree on the spin of LaCp: the triplet is lower in PBE0-D3(BJ) and r²SCAN-D4, by up to 0.06 eV. The relaxed LaCp is taken as the singlet in every method. In ωB97M-V, LaCp is a mixture of spins (⟨S²⟩ is 0.45, against 0.00 for a pure singlet), and no energy is corrected for that.", "ωB97M-V": 2.47, "PBE0-D3(BJ)": 2.45, "r²SCAN-D4": 2.38, "B2GP-PLYP-D3(BJ)": 2.59}, {"member": "e⁻ + TiCp2 → TiCp + Cp⁻", "note": "The doublet of TiCp lies too close to its quartet to be sure of its spin.", "ωB97M-V": 3.09, "PBE0-D3(BJ)": 3.0, "r²SCAN-D4": 2.99, "B2GP-PLYP-D3(BJ)": 3.06}, {"member": "e⁻ + ZrCp2 → ZrCp + Cp⁻", "note": "The doublet of ZrCp lies too close to its quartet to be sure of its spin.", "ωB97M-V": 3.14, "PBE0-D3(BJ)": 2.99, "r²SCAN-D4": 2.92, "B2GP-PLYP-D3(BJ)": 3.27}, {"member": "e⁻ + HfCp2 → HfCp + Cp⁻", "note": "The singlet of HfCp2 lies too close to its triplet to be sure of its spin. In the reference determinant of B2GP-PLYP-D3(BJ), HfCp is a mixture of spins (⟨S²⟩ is 1.14, against 0.75 for a pure doublet), which makes B2GP-PLYP-D3(BJ) less sure.", "ωB97M-V": 2.73, "PBE0-D3(BJ)": 2.91, "r²SCAN-D4": 2.96, "B2GP-PLYP-D3(BJ)": 2.94}, {"member": "e⁻ + VCp2 → VCp + Cp⁻", "ωB97M-V": 3.34, "PBE0-D3(BJ)": 3.23, "r²SCAN-D4": 3.29, "B2GP-PLYP-D3(BJ)": 3.3}, {"member": "e⁻ + CrCp2 → CrCp + Cp⁻", "ωB97M-V": 2.03, "PBE0-D3(BJ)": 1.98, "r²SCAN-D4": 2.34, "B2GP-PLYP-D3(BJ)": 2.12}, {"member": "e⁻ + MoCp2 → MoCp + Cp⁻", "ωB97M-V": 3.65, "PBE0-D3(BJ)": 3.58, "r²SCAN-D4": 3.45, "B2GP-PLYP-D3(BJ)": 3.86}, {"member": "e⁻ + WCp2 → WCp + Cp⁻", "note": "The sextet of WCp lies too close to its quartet to be sure of its spin. WCp keeps 1 imaginary mode, of up to 73i cm⁻¹, which pushing the atoms that way didn't remove.", "ωB97M-V": 4.27, "PBE0-D3(BJ)": 4.1, "r²SCAN-D4": 4.01, "B2GP-PLYP-D3(BJ)": 4.27}, {"member": "e⁻ + MnCp2 → MnCp + Cp⁻", "note": "The methods disagree on the spin of MnCp2: the sextet is lower in PBE0-D3(BJ) and B2GP-PLYP-D3(BJ), by up to 0.29 eV. The relaxed MnCp2 is taken as the doublet in every method. CCSD(T) is unsure, since its triples move it by 1.03 eV for this value.", "ωB97M-V": 1.27, "PBE0-D3(BJ)": 0.77, "r²SCAN-D4": 1.23, "B2GP-PLYP-D3(BJ)": 0.95, "CCSD(T)": 1.22}, {"member": "e⁻ + FeCp2 → FeCp + Cp⁻", "note": "ωB97M-V is 0.68 eV from CCSD(T) for this value, so the main value is unsure. CCSD(T) is unsure, since its triples move it by 1.34 eV for this value. Its own record has more doubts.", "ωB97M-V": 2.47, "PBE0-D3(BJ)": 2.13, "r²SCAN-D4": 2.88, "B2GP-PLYP-D3(BJ)": 2.91, "CCSD(T)": 3.15}, {"member": "e⁻ + RuCp2 → RuCp + Cp⁻", "note": "ωB97M-V is 0.39 eV from CCSD(T) for this value, so the main value is unsure.", "ωB97M-V": 4.07, "PBE0-D3(BJ)": 4.12, "r²SCAN-D4": 4.17, "B2GP-PLYP-D3(BJ)": 4.46, "CCSD(T)": 4.46}, {"member": "e⁻ + OsCp2 → OsCp + Cp⁻", "note": "OsCp keeps 2 imaginary modes, of up to 76i cm⁻¹, which pushing the atoms that way didn't remove.", "ωB97M-V": 5.01, "PBE0-D3(BJ)": 4.92, "r²SCAN-D4": 4.8, "B2GP-PLYP-D3(BJ)": 5.1, "CCSD(T)": 4.86}, {"member": "e⁻ + CoCp2 → CoCp + Cp⁻", "note": "The quartet of CoCp2 lies too close to its doublet to be sure of its spin.", "ωB97M-V": 1.73, "PBE0-D3(BJ)": 1.79, "r²SCAN-D4": 2.29, "B2GP-PLYP-D3(BJ)": 1.83}, {"member": "e⁻ + RhCp2 → RhCp + Cp⁻", "ωB97M-V": 1.9, "PBE0-D3(BJ)": 1.98, "r²SCAN-D4": 2.16, "B2GP-PLYP-D3(BJ)": 2.3}, {"member": "e⁻ + IrCp2 → IrCp + Cp⁻", "ωB97M-V": 2.79, "PBE0-D3(BJ)": 2.83, "r²SCAN-D4": 2.74, "B2GP-PLYP-D3(BJ)": 3.04}, {"member": "e⁻ + NiCp2 → NiCp + Cp⁻", "ωB97M-V": 1.6, "PBE0-D3(BJ)": 1.75, "r²SCAN-D4": 2.12, "B2GP-PLYP-D3(BJ)": 1.17}, {"member": "e⁻ + PdCp2 → PdCp + Cp⁻", "note": "The methods disagree on the spin of PdCp2: the singlet is lower in B2GP-PLYP-D3(BJ), by up to 0.18 eV. The relaxed PdCp2 is taken as the triplet in every method. PdCp keeps 1 imaginary mode, of up to 122i cm⁻¹, which pushing the atoms that way didn't remove.", "ωB97M-V": 0.53, "PBE0-D3(BJ)": 0.76, "r²SCAN-D4": 1.03, "B2GP-PLYP-D3(BJ)": 0.83}, {"member": "e⁻ + PtCp2 → PtCp + Cp⁻", "ωB97M-V": 1.71, "PBE0-D3(BJ)": 1.64, "r²SCAN-D4": 1.57, "B2GP-PLYP-D3(BJ)": 1.89}, {"member": "e⁻ + CuCp2 → CuCp + Cp⁻", "ωB97M-V": 0.1, "PBE0-D3(BJ)": 0.36, "r²SCAN-D4": 0.76, "B2GP-PLYP-D3(BJ)": -0.38}, {"member": "e⁻ + ZnCp2 → ZnCp + Cp⁻", "ωB97M-V": 0.72, "PBE0-D3(BJ)": 0.71, "r²SCAN-D4": 0.7, "B2GP-PLYP-D3(BJ)": 0.72}, {"member": "e⁻ + GeCp2 → GeCp + Cp⁻", "ωB97M-V": 0.98, "PBE0-D3(BJ)": 1.01, "r²SCAN-D4": 0.94, "B2GP-PLYP-D3(BJ)": 1.05}, {"member": "e⁻ + SnCp2 → SnCp + Cp⁻", "ωB97M-V": 0.94, "PBE0-D3(BJ)": 0.97, "r²SCAN-D4": 0.93, "B2GP-PLYP-D3(BJ)": 1.05}], "agreement": {"margin": 0.05, "all methods": {"on_each_member's_sign": {"agree": 25, "disagree": 1}, "on_each_pair's_order": {"agree": 284, "disagree": 24, "too_close_to_tell": 17}}, "PBE0-D3(BJ) against ωB97M-V": {"on_each_member's_sign": {"agree": 26, "disagree": 0}, "on_each_pair's_order": {"agree": 303, "disagree": 7, "too_close_to_tell": 15}, "mean_difference": -0.0277, "mean_absolute_difference_as_percent_of_the_mean_size": 5.7, "mean_absolute_difference_in_changes_between_members_as_percent_of_their_mean_size": 13.7}, "r²SCAN-D4 against ωB97M-V": {"on_each_member's_sign": {"agree": 26, "disagree": 0}, "on_each_pair's_order": {"agree": 293, "disagree": 17, "too_close_to_tell": 15}, "mean_difference": 0.0846, "mean_absolute_difference_as_percent_of_the_mean_size": 9.7, "mean_absolute_difference_in_changes_between_members_as_percent_of_their_mean_size": 22.6}, "B2GP-PLYP-D3(BJ) against ωB97M-V": {"on_each_member's_sign": {"agree": 25, "disagree": 1}, "on_each_pair's_order": {"agree": 306, "disagree": 7, "too_close_to_tell": 12}, "mean_difference": 0.0692, "mean_absolute_difference_as_percent_of_the_mean_size": 7.8, "mean_absolute_difference_in_changes_between_members_as_percent_of_their_mean_size": 17.8}, "CCSD(T) against ωB97M-V": {"on_each_member's_sign": {"agree": 6, "disagree": 0}, "on_each_pair's_order": {"agree": 15, "disagree": 0}, "mean_difference": 0.128, "mean_absolute_difference_as_percent_of_the_mean_size": 8.2, "mean_absolute_difference_in_changes_between_members_as_percent_of_their_mean_size": 21.3}}}, {"quantity": "the threshold at 0 K of dissociative ionisation, in eV", "methods_and_checks": ["A threshold is the least energy that an electron has to bring for the parts at rest, with no barrier or resonance calculated, and a negative one means that the step gives out energy. Single points in PySCF, in a triple-zeta basis with diffuse functions (quadruple zeta for CCSD(T)), on ωB97X-D3(BJ) structures, with a shared spin–orbit shift and, unless the value is vertical, zero-point energy. A member may never have been made. Each ion has the lowest form that any start reached. Other isomers weren't searched for, and may lie lower. The check that follows covers only the members that are marked as within it. On 16 measured thresholds of dissociative ionisation (of halomethanes, three hydrides and three carbonyls), ωB97M-V is off by a mean of 0.25 eV (2.1%), which passes the limit of 3% that was set beforehand, as do its trends."], "members": [{"member": "e⁻ + MgCp2 → MgCp⁺ + Cp + 2 e⁻", "ωB97M-V": 9.96, "PBE0-D3(BJ)": 9.95, "r²SCAN-D4": 9.93, "B2GP-PLYP-D3(BJ)": 10.06, "CCSD(T)": 10.1}, {"member": "e⁻ + SrCp2 → SrCp⁺ + Cp + 2 e⁻", "ωB97M-V": 8.68, "PBE0-D3(BJ)": 8.57, "r²SCAN-D4": 8.51, "B2GP-PLYP-D3(BJ)": 8.82, "CCSD(T)": 8.79}, {"member": "e⁻ + ScCp2 → ScCp⁺ + Cp + 2 e⁻", "ωB97M-V": 9.89, "PBE0-D3(BJ)": 9.86, "r²SCAN-D4": 9.84, "B2GP-PLYP-D3(BJ)": 10.11}, {"member": "e⁻ + YCp2 → YCp⁺ + Cp + 2 e⁻", "ωB97M-V": 9.65, "PBE0-D3(BJ)": 9.59, "r²SCAN-D4": 9.54, "B2GP-PLYP-D3(BJ)": 9.76}, {"member": "e⁻ + LaCp2 → LaCp⁺ + Cp + 2 e⁻", "ωB97M-V": 9.01, "PBE0-D3(BJ)": 8.96, "r²SCAN-D4": 8.94, "B2GP-PLYP-D3(BJ)": 9.26}, {"member": "e⁻ + TiCp2 → TiCp⁺ + Cp + 2 e⁻", "ωB97M-V": 10.28, "PBE0-D3(BJ)": 10.23, "r²SCAN-D4": 10.21, "B2GP-PLYP-D3(BJ)": 10.42}, {"member": "e⁻ + ZrCp2 → ZrCp⁺ + Cp + 2 e⁻", "ωB97M-V": 10.27, "PBE0-D3(BJ)": 10.2, "r²SCAN-D4": 10.11, "B2GP-PLYP-D3(BJ)": 10.43}, {"member": "e⁻ + HfCp2 → HfCp⁺ + Cp + 2 e⁻", "note": "The methods disagree on the spin of HfCp⁺: the triplet is lower in PBE0-D3(BJ) and r²SCAN-D4, by up to 0.08 eV. The relaxed HfCp⁺ is taken as the singlet in every method. The singlet of HfCp2 lies too close to its triplet to be sure of its spin. Its own record has more doubts.", "ωB97M-V": 10.48, "PBE0-D3(BJ)": 10.55, "r²SCAN-D4": 10.55, "B2GP-PLYP-D3(BJ)": 10.71}, {"member": "e⁻ + VCp2 → VCp⁺ + Cp + 2 e⁻", "ωB97M-V": 10.66, "PBE0-D3(BJ)": 10.6, "r²SCAN-D4": 10.66, "B2GP-PLYP-D3(BJ)": 10.76}, {"member": "e⁻ + CrCp2 → CrCp⁺ + Cp + 2 e⁻", "ωB97M-V": 10.08, "PBE0-D3(BJ)": 9.96, "r²SCAN-D4": 10.31, "B2GP-PLYP-D3(BJ)": 10.27}, {"member": "e⁻ + MoCp2 → MoCp⁺ + Cp + 2 e⁻", "ωB97M-V": 11.18, "PBE0-D3(BJ)": 11.1, "r²SCAN-D4": 11.06, "B2GP-PLYP-D3(BJ)": 11.33}, {"member": "e⁻ + WCp2 → WCp⁺ + Cp + 2 e⁻", "note": "The methods disagree on the spin of WCp⁺: the triplet is lower in B2GP-PLYP-D3(BJ), by up to 0.04 eV. The relaxed WCp⁺ is taken as the quintet in every method.", "ωB97M-V": 12.25, "PBE0-D3(BJ)": 12.06, "r²SCAN-D4": 11.92, "B2GP-PLYP-D3(BJ)": 12.4}, {"member": "e⁻ + MnCp2 → MnCp⁺ + Cp + 2 e⁻", "note": "The methods disagree on the spin of MnCp2: the sextet is lower in PBE0-D3(BJ) and B2GP-PLYP-D3(BJ), by up to 0.29 eV. The relaxed MnCp2 is taken as the doublet in every method. CCSD(T) is unsure, since its triples move it by 1.17 eV for this value.", "ωB97M-V": 9.65, "PBE0-D3(BJ)": 9.22, "r²SCAN-D4": 9.78, "B2GP-PLYP-D3(BJ)": 9.52, "CCSD(T)": 9.85}, {"member": "e⁻ + FeCp2 → FeCp⁺ + Cp + 2 e⁻", "note": "ωB97M-V is 0.94 eV from CCSD(T) for this value, so the main value is unsure. CCSD(T) is unsure, since its triples move it by 1.44 eV for this value.", "ωB97M-V": 10.75, "PBE0-D3(BJ)": 10.48, "r²SCAN-D4": 11.24, "B2GP-PLYP-D3(BJ)": 11.42, "CCSD(T)": 11.69}, {"member": "e⁻ + RuCp2 → RuCp⁺ + Cp + 2 e⁻", "ωB97M-V": 11.59, "PBE0-D3(BJ)": 11.59, "r²SCAN-D4": 11.59, "B2GP-PLYP-D3(BJ)": 11.89, "CCSD(T)": 11.92}, {"member": "e⁻ + OsCp2 → OsCp⁺ + Cp + 2 e⁻", "ωB97M-V": 12.82, "PBE0-D3(BJ)": 12.79, "r²SCAN-D4": 12.74, "B2GP-PLYP-D3(BJ)": 13.04, "CCSD(T)": 12.9}, {"member": "e⁻ + CoCp2 → CoCp⁺ + Cp + 2 e⁻", "note": "The quartet of CoCp2 lies too close to its doublet to be sure of its spin.", "ωB97M-V": 10.25, "PBE0-D3(BJ)": 10.16, "r²SCAN-D4": 10.7, "B2GP-PLYP-D3(BJ)": 10.72}, {"member": "e⁻ + RhCp2 → RhCp⁺ + Cp + 2 e⁻", "ωB97M-V": 10.24, "PBE0-D3(BJ)": 10.26, "r²SCAN-D4": 10.33, "B2GP-PLYP-D3(BJ)": 10.56}, {"member": "e⁻ + IrCp2 → IrCp⁺ + Cp + 2 e⁻", "ωB97M-V": 10.97, "PBE0-D3(BJ)": 11.0, "r²SCAN-D4": 11.02, "B2GP-PLYP-D3(BJ)": 11.23}, {"member": "e⁻ + NiCp2 → NiCp⁺ + Cp + 2 e⁻", "ωB97M-V": 10.31, "PBE0-D3(BJ)": 10.25, "r²SCAN-D4": 10.41, "B2GP-PLYP-D3(BJ)": 10.41}, {"member": "e⁻ + PdCp2 → PdCp⁺ + Cp + 2 e⁻", "note": "The methods disagree on the spin of PdCp2: the singlet is lower in B2GP-PLYP-D3(BJ), by up to 0.18 eV. The relaxed PdCp2 is taken as the triplet in every method.", "ωB97M-V": 9.3, "PBE0-D3(BJ)": 9.32, "r²SCAN-D4": 9.43, "B2GP-PLYP-D3(BJ)": 9.43}, {"member": "e⁻ + PtCp2 → PtCp⁺ + Cp + 2 e⁻", "note": "The triplet of PtCp⁺ lies too close to its singlet to be sure of its spin.", "ωB97M-V": 10.43, "PBE0-D3(BJ)": 10.5, "r²SCAN-D4": 10.53, "B2GP-PLYP-D3(BJ)": 10.68}, {"member": "e⁻ + CuCp2 → CuCp⁺ + Cp + 2 e⁻", "ωB97M-V": 9.39, "PBE0-D3(BJ)": 9.52, "r²SCAN-D4": 9.79, "B2GP-PLYP-D3(BJ)": 9.05}, {"member": "e⁻ + ZnCp2 → ZnCp⁺ + Cp + 2 e⁻", "ωB97M-V": 9.97, "PBE0-D3(BJ)": 9.99, "r²SCAN-D4": 10.12, "B2GP-PLYP-D3(BJ)": 10.09}, {"member": "e⁻ + GeCp2 → GeCp⁺ (rearranged) + Cp + 2 e⁻", "note": "GeCp⁺ has 2 new Ge–C contacts at a bonding distance (2.24 Å). So this value isn't comparable with an intact ion's.", "ωB97M-V": 7.72, "PBE0-D3(BJ)": 7.8, "r²SCAN-D4": 7.77, "B2GP-PLYP-D3(BJ)": 7.9}, {"member": "e⁻ + SnCp2 → SnCp⁺ + Cp + 2 e⁻", "ωB97M-V": 7.82, "PBE0-D3(BJ)": 7.85, "r²SCAN-D4": 7.82, "B2GP-PLYP-D3(BJ)": 7.98}], "agreement": {"margin": 0.05, "all methods": {"on_each_member's_sign": {"agree": 26, "disagree": 0}, "on_each_pair's_order": {"agree": 287, "disagree": 18, "too_close_to_tell": 20}}, "PBE0-D3(BJ) against ωB97M-V": {"on_each_member's_sign": {"agree": 26, "disagree": 0}, "on_each_pair's_order": {"agree": 304, "disagree": 4, "too_close_to_tell": 17}, "mean_difference": -0.0477, "mean_absolute_difference_as_percent_of_the_mean_size": 0.8, "mean_absolute_difference_in_changes_between_members_as_percent_of_their_mean_size": 9.5}, "r²SCAN-D4 against ωB97M-V": {"on_each_member's_sign": {"agree": 26, "disagree": 0}, "on_each_pair's_order": {"agree": 299, "disagree": 8, "too_close_to_tell": 18}, "mean_difference": 0.0481, "mean_absolute_difference_as_percent_of_the_mean_size": 1.4, "mean_absolute_difference_in_changes_between_members_as_percent_of_their_mean_size": 16.5}, "B2GP-PLYP-D3(BJ) against ωB97M-V": {"on_each_member's_sign": {"agree": 26, "disagree": 0}, "on_each_pair's_order": {"agree": 302, "disagree": 6, "too_close_to_tell": 17}, "mean_difference": 0.179, "mean_absolute_difference_as_percent_of_the_mean_size": 2.1, "mean_absolute_difference_in_changes_between_members_as_percent_of_their_mean_size": 13.7}, "CCSD(T) against ωB97M-V": {"on_each_member's_sign": {"agree": 6, "disagree": 0}, "on_each_pair's_order": {"agree": 15, "disagree": 0}, "mean_difference": 0.3, "mean_absolute_difference_as_percent_of_the_mean_size": 2.8, "mean_absolute_difference_in_changes_between_members_as_percent_of_their_mean_size": 18.4}}}, {"quantity": "the threshold at 0 K of dissociative attachment, with the electron on what remains, in eV", "methods_and_checks": ["A threshold is the least energy that an electron has to bring for the parts at rest, with no barrier or resonance calculated, and a negative one means that the step gives out energy. Single points in PySCF, in a triple-zeta basis with diffuse functions (quadruple zeta for CCSD(T)), on ωB97X-D3(BJ) structures, with a shared spin–orbit shift and, unless the value is vertical, zero-point energy. A member may never have been made. Each ion has the lowest form that any start reached. Other isomers weren't searched for, and may lie lower. Thresholds of attachment aren't checked against measurements."], "members": [{"member": "e⁻ + MgCp2 → MgCp⁻ + Cp", "ωB97M-V": 2.48, "PBE0-D3(BJ)": 2.42, "r²SCAN-D4": 2.58, "B2GP-PLYP-D3(BJ)": 2.55, "CCSD(T)": 2.58}, {"member": "e⁻ + SrCp2 → SrCp⁻ + Cp", "ωB97M-V": 3.1, "PBE0-D3(BJ)": 2.99, "r²SCAN-D4": 3.03, "B2GP-PLYP-D3(BJ)": 3.18, "CCSD(T)": 2.97}, {"member": "e⁻ + ScCp2 → ScCp⁻ + Cp", "ωB97M-V": 3.9, "PBE0-D3(BJ)": 3.87, "r²SCAN-D4": 3.81, "B2GP-PLYP-D3(BJ)": 4.03}, {"member": "e⁻ + YCp2 → YCp⁻ + Cp", "ωB97M-V": 3.78, "PBE0-D3(BJ)": 3.66, "r²SCAN-D4": 3.54, "B2GP-PLYP-D3(BJ)": 3.95}, {"member": "e⁻ + LaCp2 → LaCp⁻ + Cp", "note": "In the reference determinant of B2GP-PLYP-D3(BJ), LaCp⁻ is a mixture of spins (⟨S²⟩ is 1.13, against 0.75 for a pure doublet), which makes B2GP-PLYP-D3(BJ) less sure.", "ωB97M-V": 3.69, "PBE0-D3(BJ)": 3.57, "r²SCAN-D4": 3.44, "B2GP-PLYP-D3(BJ)": 3.89}, {"member": "e⁻ + TiCp2 → TiCp⁻ + Cp", "note": "The methods disagree on the spin of TiCp⁻: the quintet is lower in PBE0-D3(BJ) and r²SCAN-D4, by up to 0.15 eV. The relaxed TiCp⁻ is taken as the triplet in every method. In r²SCAN-D4, TiCp⁻ slid away from the electronic state that it started in.", "ωB97M-V": 4.33, "PBE0-D3(BJ)": 4.4, "r²SCAN-D4": 4.3, "B2GP-PLYP-D3(BJ)": 4.46}, {"member": "e⁻ + ZrCp2 → ZrCp⁻ + Cp", "note": "In ωB97M-V, ZrCp⁻ is a mixture of spins (⟨S²⟩ is 2.20, against 2.00 for a pure triplet), and no energy is corrected for that.", "ωB97M-V": 4.28, "PBE0-D3(BJ)": 4.11, "r²SCAN-D4": 3.97, "B2GP-PLYP-D3(BJ)": 4.43}, {"member": "e⁻ + HfCp2 → HfCp⁻ + Cp", "note": "The singlet of HfCp2 lies too close to its triplet to be sure of its spin. In the reference determinant of B2GP-PLYP-D3(BJ), HfCp⁻ is a mixture of spins (⟨S²⟩ is 2.36, against 2.00 for a pure triplet), which makes B2GP-PLYP-D3(BJ) less sure.", "ωB97M-V": 4.28, "PBE0-D3(BJ)": 4.15, "r²SCAN-D4": 4.12, "B2GP-PLYP-D3(BJ)": 4.48}, {"member": "e⁻ + VCp2 → VCp⁻ + Cp", "note": "The methods disagree on the spin of VCp⁻: in CCSD(T) the quartet, at the neutral's structure, is 0.18 eV below the relaxed sextet that is given, in electronic energy. The methods disagree on the spin of VCp⁻: the quartet is lower in ωB97M-V, by up to 0.10 eV. The relaxed VCp⁻ is taken as the sextet in every method.", "ωB97M-V": 4.75, "PBE0-D3(BJ)": 4.56, "r²SCAN-D4": 4.4, "B2GP-PLYP-D3(BJ)": 4.78}, {"member": "e⁻ + CrCp2 → CrCp⁻ + Cp", "ωB97M-V": 3.02, "PBE0-D3(BJ)": 2.78, "r²SCAN-D4": 2.92, "B2GP-PLYP-D3(BJ)": 3.09}, {"member": "e⁻ + MoCp2 → MoCp⁻ + Cp", "ωB97M-V": 4.49, "PBE0-D3(BJ)": 4.34, "r²SCAN-D4": 4.07, "B2GP-PLYP-D3(BJ)": 4.75}, {"member": "e⁻ + WCp2 → WCp⁻ + Cp", "note": "The methods disagree on the spin of WCp⁻: the singlet is lower in B2GP-PLYP-D3(BJ), by up to 0.04 eV. The relaxed WCp⁻ is taken as the triplet in every method. The quintet of WCp⁻ lies too close to its triplet to be sure of its spin. Its own record has more doubts.", "ωB97M-V": 5.25, "PBE0-D3(BJ)": 5.15, "r²SCAN-D4": 4.91, "B2GP-PLYP-D3(BJ)": 5.39}, {"member": "e⁻ + MnCp2 → MnCp⁻ + Cp", "note": "The methods disagree on the spin of MnCp2: the sextet is lower in PBE0-D3(BJ) and B2GP-PLYP-D3(BJ), by up to 0.29 eV. The relaxed MnCp2 is taken as the doublet in every method. CCSD(T) is unsure, since its triples move it by 1.07 eV for this value.", "ωB97M-V": 2.28, "PBE0-D3(BJ)": 1.98, "r²SCAN-D4": 2.61, "B2GP-PLYP-D3(BJ)": 2.03, "CCSD(T)": 2.4}, {"member": "e⁻ + FeCp2 → FeCp⁻ + Cp", "note": "ωB97M-V is 0.80 eV from CCSD(T) for this value, so the main value is unsure. CCSD(T) is unsure, since its triples move it by 1.32 eV for this value.", "ωB97M-V": 3.39, "PBE0-D3(BJ)": 3.22, "r²SCAN-D4": 3.75, "B2GP-PLYP-D3(BJ)": 4.1, "CCSD(T)": 4.19}, {"member": "e⁻ + RuCp2 → RuCp⁻ + Cp", "note": "The methods disagree on the spin of RuCp⁻: in CCSD(T) the triplet, at the neutral's structure, is 0.06 eV below the relaxed quintet that is given, in electronic energy. The methods disagree on the spin of RuCp⁻: the triplet is lower in B2GP-PLYP-D3(BJ), by up to 0.09 eV. The relaxed RuCp⁻ is taken as the quintet in every method. ωB97M-V is 0.35 eV from CCSD(T) for this value, so the main value is unsure. Its own record has more doubts.", "ωB97M-V": 5.37, "PBE0-D3(BJ)": 5.3, "r²SCAN-D4": 5.16, "B2GP-PLYP-D3(BJ)": 5.9, "CCSD(T)": 5.73}, {"member": "e⁻ + OsCp2 → OsCp⁻ + Cp", "note": "The quintet of OsCp⁻ lies too close to its triplet to be sure of its spin.", "ωB97M-V": 6.07, "PBE0-D3(BJ)": 5.92, "r²SCAN-D4": 5.64, "B2GP-PLYP-D3(BJ)": 6.19, "CCSD(T)": 5.94}, {"member": "e⁻ + CoCp2 → CoCp⁻ + Cp", "note": "The quartet of CoCp2 lies too close to its doublet to be sure of its spin. CoCp⁻ keeps 1 imaginary mode, of up to 175i cm⁻¹, which pushing the atoms that way didn't remove.", "ωB97M-V": 2.86, "PBE0-D3(BJ)": 2.71, "r²SCAN-D4": 2.98, "B2GP-PLYP-D3(BJ)": 2.88}, {"member": "e⁻ + RhCp2 → RhCp⁻ + Cp", "ωB97M-V": 3.17, "PBE0-D3(BJ)": 3.09, "r²SCAN-D4": 3.06, "B2GP-PLYP-D3(BJ)": 3.51}, {"member": "e⁻ + IrCp2 → IrCp⁻ + Cp", "ωB97M-V": 3.49, "PBE0-D3(BJ)": 3.46, "r²SCAN-D4": 3.22, "B2GP-PLYP-D3(BJ)": 3.75}, {"member": "e⁻ + NiCp2 → NiCp⁻ + Cp", "note": "The singlet of NiCp⁻ lies too close to its triplet to be sure of its spin.", "ωB97M-V": 2.77, "PBE0-D3(BJ)": 2.73, "r²SCAN-D4": 2.9, "B2GP-PLYP-D3(BJ)": 2.31}, {"member": "e⁻ + PdCp2 → PdCp⁻ (rearranged) + Cp", "note": "PdCp⁻ has 2 stretched or broken Pd–C bonds (3.37 Å). So this value isn't comparable with an intact ion's. The methods disagree on the spin of PdCp2: the singlet is lower in B2GP-PLYP-D3(BJ), by up to 0.18 eV. The relaxed PdCp2 is taken as the triplet in every method.", "ωB97M-V": 1.11, "PBE0-D3(BJ)": 1.2, "r²SCAN-D4": 1.35, "B2GP-PLYP-D3(BJ)": 1.15}, {"member": "e⁻ + PtCp2 → PtCp⁻ + Cp", "ωB97M-V": 2.05, "PBE0-D3(BJ)": 1.97, "r²SCAN-D4": 1.85, "B2GP-PLYP-D3(BJ)": 2.09}, {"member": "e⁻ + CuCp2 → CuCp⁻ + Cp", "note": "CuCp⁻ keeps 1 imaginary mode, of up to 67i cm⁻¹, which pushing the atoms that way didn't remove.", "ωB97M-V": 1.16, "PBE0-D3(BJ)": 1.21, "r²SCAN-D4": 1.39, "B2GP-PLYP-D3(BJ)": 0.66}, {"member": "e⁻ + ZnCp2 → ZnCp⁻ + Cp", "ωB97M-V": 0.68, "PBE0-D3(BJ)": 0.66, "r²SCAN-D4": 0.66, "B2GP-PLYP-D3(BJ)": 0.69}, {"member": "e⁻ + GeCp2 → GeCp⁻ (rearranged) + Cp", "note": "GeCp⁻ has 2 stretched or broken Ge–C bonds (2.87 Å). So this value isn't comparable with an intact ion's.", "ωB97M-V": 2.17, "PBE0-D3(BJ)": 2.08, "r²SCAN-D4": 1.88, "B2GP-PLYP-D3(BJ)": 2.28}, {"member": "e⁻ + SnCp2 → SnCp⁻ (rearranged) + Cp", "note": "SnCp⁻ has 2 stretched or broken Sn–C bonds (3.60 Å). So this value isn't comparable with an intact ion's.", "ωB97M-V": 1.92, "PBE0-D3(BJ)": 1.84, "r²SCAN-D4": 1.68, "B2GP-PLYP-D3(BJ)": 2.11}], "agreement": {"margin": 0.05, "all methods": {"on_each_member's_sign": {"agree": 26, "disagree": 0}, "on_each_pair's_order": {"agree": 300, "disagree": 10, "too_close_to_tell": 15}}, "PBE0-D3(BJ) against ωB97M-V": {"on_each_member's_sign": {"agree": 26, "disagree": 0}, "on_each_pair's_order": {"agree": 316, "disagree": 2, "too_close_to_tell": 7}, "mean_difference": -0.095, "mean_absolute_difference_as_percent_of_the_mean_size": 3.4, "mean_absolute_difference_in_changes_between_members_as_percent_of_their_mean_size": 6.3}, "r²SCAN-D4 against ωB97M-V": {"on_each_member's_sign": {"agree": 26, "disagree": 0}, "on_each_pair's_order": {"agree": 310, "disagree": 5, "too_close_to_tell": 10}, "mean_difference": -0.101, "mean_absolute_difference_as_percent_of_the_mean_size": 6.6, "mean_absolute_difference_in_changes_between_members_as_percent_of_their_mean_size": 16.6}, "B2GP-PLYP-D3(BJ) against ωB97M-V": {"on_each_member's_sign": {"agree": 26, "disagree": 0}, "on_each_pair's_order": {"agree": 309, "disagree": 8, "too_close_to_tell": 8}, "mean_difference": 0.107, "mean_absolute_difference_as_percent_of_the_mean_size": 6.1, "mean_absolute_difference_in_changes_between_members_as_percent_of_their_mean_size": 16.0}, "CCSD(T) against ωB97M-V": {"on_each_member's_sign": {"agree": 6, "disagree": 0}, "on_each_pair's_order": {"agree": 15, "disagree": 0}, "mean_difference": 0.187, "mean_absolute_difference_as_percent_of_the_mean_size": 7.2, "mean_absolute_difference_in_changes_between_members_as_percent_of_their_mean_size": 22.0}}}]}